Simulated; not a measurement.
{"formula": "Zr6NiBi2", "space_group": "P-62m", "property": "Bader charges", "method": {"name": "r²SCAN, with Bader's analysis of the density", "program": "our DFT code", "known_error": "In our tests on over 100 crystals, our DFT code's and VASP's mean charges of an element differed by 0.01 e in the median, and by about 0.3 e at most, in perchlorates, where our DFT code's match a calculation with all the electrons."}, "notes": ["Sites are numbered by element in the order of the structure's list, and are given only where an element's atoms differ by 0.05 e or more.", "A Bader charge is not an oxidation state: in a salt it's usually smaller, and in an alloy it also counts how the atoms share the space.", "Our own script averages the atoms' charges, and gives any maximum of the density on a bond between two like atoms of a non-metal or metalloid to those atoms.", "Electrons between the atoms, as in an electride, count as an atom's unless the density has a maximum there.", "The values leave out spin–orbit coupling."], "values": {"mean_charges_e": {"Zr": 0.93, "Ni": -2.18, "Bi": -1.7}, "charges_of_unlike_sites_e": {"Zr1": 0.89, "Zr2": 0.97}, "mean_basin_volumes_Å3": {"Zr": 18.8, "Ni": 22.2, "Bi": 32.2}}, "structure": {"cell": {"a": 7.87, "c": 3.718}, "sites": [["Zr", "3f", 0.3957, 0, 0], ["Zr", "3g", 0.7646, 0, 0.5], ["Ni", "1a", 0, 0, 0], ["Bi", "2d", "1/3", "2/3", 0.5]], "relaxed_in": "r²SCAN", "starting_structure": "a calculated one from the Materials Project"}, "ground_state": {"method": "r²SCAN", "program": "our DFT code", "energy_above_hull_meV_per_atom": 0, "magnetic_order": "none"}, "run_times": {"this_property": ["Our DFT code, r²SCAN single point with Bader charges (9 atoms, 637 k-points): 47 s on 4 vCPUs (AMD EPYC)."]}}